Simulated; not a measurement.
{"formula": "Ba5Sr5Bi6", "space_group": "Amm2", "property": "relaxed structure and formation energy", "method": {"name": "r²SCAN+rVV10", "program": "our DFT code", "known_error": "On compounds with a large volume per atom in our tests, it missed measured formation enthalpies by 0.06 eV per atom and volumes by 1.7% on average. Its competing phases and elements may have used any of our builds. Put on one zero, their energies agreed within 0.13 meV per atom in nine of ten, but about one magnetic run in fifty ended in another state."}, "notes": ["A learned potential took the relaxation's first steps, and DFT finished it. No distortion of lower symmetry was looked for, except any that an order of spins or orbitals brings, so the crystal may be unstable against one.", "The values with spin–orbit coupling rest on a further run, with no atom moved and the spins started along c. All the others leave it out. In our tests on six compounds, our DFT code and VASP differed by 0.01 eV per atom on average in the coupling's effect on the formation energy.", "The hull is built from a list of measured and predicted phases of these elements, in the same method. Most of those were relaxed by a learned potential and then loosely by DFT, which in a few left the potential's cell as it was.", "Without spin–orbit coupling, which lowers free atoms of Tl, Pb, Bi and Po, the cohesive energy is too high.", "A label such as Ba1 counts that element's sites, in the structure's order.", "The formation energy is relative to bcc Ba, fcc Sr (ferromagnetic in r²SCAN+rVV10, unlike the real metal; the moments lower that metal by about 8 meV per Sr atom) and rhombohedral Bi.", "Our list of phases has no other structure of this formula, so none was compared."], "caution": "Some of these results are doubtful; see the notes after them.", "structure": {"cell": {"a": 7.6, "b": 17.185, "c": 9.991}, "sites": [["Ba", "2a", 0, 0, 0], ["Ba", "4d", 0, 0.1254, 0.3805], ["Ba", "4e", 0.5, 0.1263, 0.1275], ["Sr", "2b", 0.5, 0, 0.511], ["Sr", "8f", 0.25, 0.1664, 0.7525], ["Bi", "2a", 0, 0, 0.6487], ["Bi", "2b", 0.5, 0, 0.8554], ["Bi", "4d", 0, 0.1974, 0.057], ["Bi", "4e", 0.5, 0.193, 0.4531]], "relaxed_in": "r²SCAN+rVV10", "before_relaxation": {"source": "a calculated one from the Alexandria database", "space_group": "Amm2", "cell": {"a": 7.698, "b": 17.395, "c": 10.106}, "sites": [["Ba", "2a", 0, 0, 0], ["Ba", "4d", 0, 0.1257, 0.3815], ["Ba", "4e", 0.5, 0.1266, 0.1285], ["Sr", "2b", 0.5, 0, 0.5124], ["Sr", "8f", 0.2501, 0.1663, 0.7532], ["Bi", "2a", 0, 0, 0.6493], ["Bi", "2b", 0.5, 0, 0.8562], ["Bi", "4d", 0, 0.1974, 0.0577], ["Bi", "4e", 0.5, 0.1931, 0.4543]]}}, "values": {"formation_energy_eV_per_atom": -1.117, "energy_above_hull_meV_per_atom": 9, "cohesive_energy_eV_per_atom": 3.38, "band_gap_eV": 0.0, "states_at_fermi_level_per_eV_per_atom": 0.004, "unenhanced_sommerfeld_coefficient_mJ_per_K2_per_mol_of_atoms": 0.009, "density_g_per_cm3": 6.05, "volume_Å3_per_atom": 40.78, "magnetic_order": "ferromagnetic", "kind_of_order_is_decided_in_this_method": true, "net_moment_μB_per_formula_unit": 2.0, "formation_energy_with_spin_orbit_eV_per_atom": -1.099, "band_gap_with_spin_orbit_eV": 0.0, "states_at_fermi_level_with_spin_orbit_per_eV_per_atom": 0.003, "dimensions_of_bonding": 3, "is_polar": true, "nearest_neighbours_Å": {"Sr–Bi": 3.37, "Ba–Bi": 3.44}, "neighbours": {"Ba1 and Ba2": "5 Bi (3 at 3.44 to 3.52 and 2 at 4.04 to 4.07 Å), 4 Sr at 4.23 to 4.25 Å and 2 Ba at 4.31 to 4.37 Å", "Ba3": "5 Bi (3 at 3.45 to 3.56 and 2 at 4.05 Å), 5 Sr (2 at 4.23, 2 at 4.26 and 1 at 4.40 Å) and 1 Ba at 4.34 Å", "Sr1": "5 Bi (2 at 3.37, 1 at 3.44 and 2 at 4.04 Å), 4 Sr at 4.20 Å and 2 Ba at 4.40 Å", "Sr2": "6 Bi at 3.57 to 3.67 Å, 3 Sr (2 at 3.80 and 1 at 4.20 Å) and 5 Ba (3 at 4.23, 1 at 4.25 and 1 at 4.26 Å)", "Bi1": "3 Ba (2 at 3.44 and 1 at 3.51 Å) and 6 Sr (4 at 3.59 and 2 at 4.04 Å)", "Bi2 and Bi4": "5 Sr at 3.37 to 3.67 Å and 4 Ba (2 at 3.45 to 3.56 and 2 at 4.04 to 4.07 Å)", "Bi3": "5 Ba (3 at 3.44 to 3.52 and 2 at 4.05 Å) and 4 Sr (2 at 3.59 and 2 at 3.63 Å)"}, "lowest_mixture_of_other_formulas": [{"formula": "Ba5Bi3", "space_group": "P6_3/mcm", "share_of_atoms": 0.5, "formation_energy_eV_per_atom": -1.155, "structure_is_from": "the Materials Project"}, {"formula": "Sr5Bi3", "space_group": "P6_3/mcm", "share_of_atoms": 0.5, "formation_energy_eV_per_atom": -1.096, "structure_is_from": "the Materials Project"}], "energy_above_that_mixture_meV_per_atom": 9}, "notes_on_the_results": {"notes": ["The states at the Fermi level are averaged over about 0.1 eV. The mesh of k-points doesn't resolve so few, so they and the Sommerfeld coefficient are only rough.", "DFT often gives a metal weak moments that the real one lacks, so this one's may not be real.", "Any gap is under 0.05 eV, as the valence and conduction bands touch or nearly do. They are at most 0.01 eV apart.", "With spin–orbit coupling any gap is at most 0.01 eV.", "Its bands, in r²SCAN+rVV10, touch or overlap only slightly, and that functional can close a real gap."]}, "run_times": {"relaxation_and_ground_state": ["The learned potential PET-MAD, first guess at the structure, which DFT may not use (16 atoms): 17 s on 4 vCPUs (AMD EPYC).", "Our DFT code, r²SCAN+rVV10 single point, 2 runs (16 atoms): 24 s (48 k-points, light settings) and 45 s (16 k-points, spin-polarised) on 4 vCPUs (AMD EPYC).", "Our DFT code, r²SCAN+rVV10 single point, 7 runs (16 atoms, 48 k-points, spin-polarised, light settings): 14 to 23 s each on 16 vCPUs (AMD EPYC), summing to 2.1 min.", "Our DFT code, r²SCAN+rVV10 relaxation, 4 runs (16 atoms): from 29 s (175 k-points, 2 steps) to 63 s (75 k-points, spin-polarised, 6 steps) on 16 vCPUs (AMD EPYC), summing to 3.1 min.", "Our DFT code, r²SCAN+rVV10 single point with band energies, 2 runs (16 atoms, 175 k-points, spin-polarised): 53 s (bands at 4 k-points) and 99 s (bands at 86 k-points) on 16 vCPUs (AMD EPYC).", "Our DFT code, r²SCAN+rVV10 single point with density of states (16 atoms, 36 k-points, 288-point k-mesh for the density of states, spin-polarised): 1.9 min on 16 vCPUs (AMD EPYC).", "Our DFT code, r²SCAN+rVV10+SOC single point with density of states (16 atoms, 36 k-points, 288-point k-mesh for the density of states): 14 min on 16 vCPUs (AMD EPYC).", "Our DFT code, r²SCAN+rVV10+SOC single point with band energies (16 atoms, 36 k-points, bands at 12 k-points): 56 s on 16 vCPUs (AMD EPYC).", "Together these used 6.7 vCPU-hours."]}}